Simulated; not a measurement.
{"formula": "La2GaN3", "space_group": "C2/c", "property": "point defect", "of": {"defect": "O on N's site", "site": ["N", "8f", 0.1741, 0.3229, 0.3703]}, "method": {"name": "r²SCAN supercell at one k-point, searched from several starting structures in PBEsol, relaxed in VASP, given its energies by single points in our DFT code, corrected for its size, and set against HSE06's band edges", "program": "VASP 6.6.1 for the supercells' structures, with our DFT code for their energies, our DFT code for the band edges and the permittivity, and pydefect 0.10.1 for the correction", "known_error": "Twenty donors' levels were 0.15 eV from measured ones on average, but the seven deeper than 0.1 eV were 0.4 off and the worst 1.4; formation energies were 0.5 eV off for Schottky and Frenkel pairs, nearly all in halides, and a like calculation of neutral oxygen vacancies was 0.8 eV off. All those tests but the oxygen vacancies' had VASP's energies for the supercells, and not our DFT code's. The cells weren't relaxed again in our DFT code, which would usually change the energies only slightly."}, "notes": ["The remaining notes are on the crystal's structure and ground state.", "The gap in r²SCAN is typically 20 to 30% too narrow, by our tests."], "caution": "Some of these results are doubtful; see the notes after them.", "structure": {"cell": {"a": 5.714, "b": 10.932, "c": 11.993, "beta": 93.48}, "sites": [["La", "8f", 0.2391, 0.1053, 0.4252], ["La", "8f", 0.2395, 0.2068, 0.8491], ["Ga", "8f", 0.2308, 0.4985, 0.3372], ["N", "4e", 0, 0.5982, 0.25], ["N", "4e", 0, 0.9926, 0.25], ["N", "8f", 0.1741, 0.3229, 0.3703], ["N", "8f", 0.2176, 0.1005, 0.0286]], "relaxed_in": "r²SCAN", "starting_structure": "a calculated one from the Materials Project"}, "values": {"host_band_gap_eV": 2.63, "stable_charges": [1, -1], "transition_levels": [{"charges": "+1/-1", "above_valence_band_eV": 2.5, "below_conduction_band_eV": 0.13}], "formation_energy_with_fermi_level_at_valence_band_top_eV": {"+1": -1.07, "-1": 3.92}, "formation_energy_with_fermi_level_in_mid_gap_eV": 0.24, "growth_for_these_energies": {"chemical_potentials_from_elements_at_0_K_eV": {"O": -4.75, "N": -0.98}, "in_equilibrium_with": ["solid LaN from our own calculations", "solid La₂O₃ from the Materials Project", "solid LaGaN (structure by analogy)"]}}, "ground_state": {"method": "r²SCAN", "program": "our DFT code", "energy_above_hull_meV_per_atom": 0, "magnetic_order": "none"}, "notes_on_the_results": {"notes": ["Charges from +1 to −1 were calculated, in a supercell of 72 atoms whose images lie 10.2 Å apart. There, at one mean-value k-point, away from Γ, VASP relaxed 13 defect structures with PBEsol, and then, with r²SCAN, the best at each charge that the defect held. A relaxation stops, often at its first step in the second functional, once it is predicted to gain under 4 meV more in the first or 8 meV in the second, and that gain is counted. One that runs out of steps may have up to 50 meV left. The size correction (after Kumagai and Oba) uses a static permittivity of 35 to 42 by axis. Of three sites it is on the one that is lowest at a charge of +1, by 0.16 and 0.28 eV in PBEsol. Its other charges were started only there, and on another site its levels may differ. Of the four sites that N has, only three were calculated.", "Aligned by the mean electrostatic potential, HSE06's valence-band top lies 0.45 eV below r²SCAN's, and its conduction-band bottom 0.09 eV above r²SCAN's, whose gap is 2.08 eV with the supercell's settings. Unless it is said below, a deep level stays put while those edges move, so its depth changes by that edge's shift.", "The formation energies and levels are from single points in our DFT code with r²SCAN, at the same k-point, on the structures that VASP relaxed: the perfect cell's and the defect's at charges of +1, 0 and −1. The elements' energies are our DFT code's too, as the chemical potentials are. The structures, the spins and the orbitals that decide which states count are VASP's. So are r²SCAN's own gap and band edges above.", "The level (+1/−1) takes more than one electron at once (negative U), and there the charge 0 lies 0.12 eV higher by a hydrogen-like estimate.", "At a charge of +1, it has 1 Ga at 2.01 Å and 4 La at 2.53 to 2.77 Å, where N had 1 Ga at 1.99 Å and 4 La at 2.49 to 2.73 Å. At a charge of −1, it has 4 La at 2.16 to 2.83 Å, where N had 1 Ga at 1.99 Å and 4 La at 2.49 to 2.73 Å (of which 1 Ga is now 2.66 Å away), and lies 0.5 Å off the site.", "By these energies the crystal can't form from N₂ at 1000 K and 1 bar (−1.03 eV for N), so the growth that needs the least of that gas is taken, whether or not it is the best.", "Much of the conduction-band bottom lies on La, whose 4f levels r²SCAN misplaces, so the defect's levels are less sure than usual.", "With the Fermi level less than 1.07 eV above the valence-band top its energy is below zero, so it would form until it had pushed the Fermi level back.", "Only the nearest neighbours are listed, so longer bonds may be left out. HSE06 often makes so wide a gap too narrow, by a few tenths of an eV or, in the widest, by over 2 eV, so levels may lie further from one edge or both than is given, and one just inside the true gap may be missed. The edges' error also passes into the formation energies of charged states, and of those with a shallow or localised carrier."]}, "run_times": {"this_property": ["Our DFT code, r²SCAN single point (24 atoms, 30 k-points): 16 s on 4 vCPUs (AMD EPYC).", "Our DFT code, HSE06 single point with band energies (24 atoms, 30 k-points, bands at 3 k-points): 4.5 min on 16 vCPUs (AMD EPYC).", "Our DFT code, r²SCAN single point with band energies (24 atoms, 75 k-points, bands at 4 k-points): 12 s on 16 vCPUs (AMD EPYC).", "Our DFT code, r²SCAN DFPT Γ-point phonons, permittivity and Born charges with their ground state (24 atoms, 48 k-points, further k-points of its own for the field's response): 1.7 min on 16 vCPUs (AMD EPYC).", "pydefect, finite-size charge corrections, 19 runs: 2 to 4 s each on 4 vCPUs (AMD EPYC), summing to 46 s.", "Our DFT code, r²SCAN single point, 4 runs (72 atoms, 1 k-point): from 37 s (charged cell) to 66 s (spin-polarised) on 4 vCPUs (Intel Xeon), summing to 3.8 min.", "Its runs, timed or not, include those on the perfect crystal, and any on an element, but not those behind its hull of competing phases."]}}